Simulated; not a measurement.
{"formula": "BaRuInP", "space_group": "P4/nmm", "property": "optical response and colour of a metal", "method": {"name": "r²SCAN+rVV10", "program": "dft", "known_error": "In our tests on 21 metals, its reflectance near 633 nm missed the measured one by 4 percentage points in the median, but by 19 to 28 in copper, TiN and AuAl₂, and in an earlier test by 38 in VN."}, "notes": ["The spectrum is that of independent particles, without local fields or spin–orbit coupling. The free electrons' damping isn't calculated, but taken as 0.1 eV. The transitions between bands are smeared by 0.1 eV, and their lifetimes, which would smooth peaks and dips, are left out.", "A reflectance is a flat surface's at normal incidence, and the colour is that of its mirror reflection in daylight. They and ε are means over polarisations. The film is free-standing and has that mean ε, and the sunlight is AM1.5G. The sphere is far smaller than the wavelength, and a value for a range is a mean over photon energy. The dip is the lowest clear local minimum from 390 to 750 nm, and its place is only rough.", "The lowest plasmon is taken as the first energy at which ε₁ rises through zero with an ε₂ under 2, or under 5 if that zero is sharp. The strongest peak of energy loss can lie far higher. Over 8 eV ε₁ often grazes zero, so the plasmon can be many eV wide, and another zero could have counted. Its energy hasn't been tested against measurement."], "values": {"unscreened_plasma_energy_of_free_electrons_eV": 4.88, "least_unscreened_plasma_energy_over_polarisations_eV": 1.21, "polarisation_of_plasmon_and_onset": "across c", "lowest_plasmon_eV": 10.88, "interband_onset_eV": null, "reflectance_percent": {"450 nm": 39, "550 nm": 45, "633 nm": 52, "650 nm": 53}, "permittivity_at_633_nm": {"ε1": -4.7, "ε2": 9.5}, "dip_in_reflectance": {"wavelength_nm": 390, "reflectance_percent": 34}, "interband_ε2": {"0.5 eV": 22, "0.75 eV": 32, "1 eV": 23, "1.25 eV": 18, "1.5 eV": 15, "2 eV": 8.9, "3 eV": 7.1, "5 eV": 7.1}, "plasmonic_quality_−ε1/ε2_at_633_nm": 0.5, "colour_CIELAB": {"L*": 74, "a*": 3, "b*": 8, "C*": 9}, "sunlight_absorbed_by_an_opaque_piece_percent": 42, "daylight_through_a_10_nm_film_percent": 46, "width_of_hyperbolic_range_eV": 0.28, "absorption_of_a_small_sphere_in_water_um2_per_um3": {"400 to 700 nm": 26, "700 to 1350 nm": 6.7}, "mean_interband_ε2_from_800_to_2500_nm": 23}, "structure": {"origin_choice": 2, "cell": {"a": 4.091, "c": 12.107}, "sites": [["Ba", "2c", 0.25, 0.25, 0.2333], ["Ru", "2a", 0.75, 0.25, 0], ["In", "2b", 0.75, 0.25, 0.5], ["P", "2c", 0.25, 0.25, 0.9068]], "relaxed_in": "r²SCAN+rVV10", "starting_structure": "a calculated one from the Alexandria database"}, "ground_state": {"method": "r²SCAN+rVV10", "program": "dft", "energy_above_hull_meV_per_atom": 116, "magnetic_order": "none"}, "notes_on_the_results": {"notes": ["The free electrons' plasma energy is 4.88 eV (5.9 across c and 1.2 along c). The plasmon is given for light polarised across c, where the crystal conducts best. That polarisation's ε₁ first rises through zero at 4.61 eV, but with an ε₂ of 5.1 that is too damped to count as a plasmon. The lowest zero that is sharp, or has little loss, is the plasmon at 10.88 eV.", "Up to 8 eV, the mean ε₂ of the transitions between bands has local peaks of 33 at 0.8 eV and 7.1 at 4.9 eV. For light polarised across c, the ε₂ of the transitions between bands is already over 1 at 0.3 eV, the lowest energy that is looked at, so no onset is given. A clear window, in which it stays under 1 just above the plasmon, is looked for only where the plasmon lies under 5 eV.", "At 633 nm, by axis, ε is −7.2 + 11i across c and 0.09 + 6.6i along c. Depending on the polarisation, it reflects 61% across c and 35% along c, a contrast of 26 points.", "Between 0.5 and 5 eV, a small sphere of it in water absorbs with its most prominent peak at 4.11 eV, where its cross-section for each volume is 66 μm² per μm³ and ε is −1.8 + 4.3i for the polarisation that absorbs most. The sphere's plasmon needs ε₁ near −3.5 and a small ε₂.", "From 0.3 eV, the lowest energy that is looked at, to 0.58 eV the crystal is hyperbolic: ε₁ is negative for one polarisation and positive for another, and in both larger in size than ε₂. The loss matters least at 0.41 eV, where ε is −188 + 75i across c and 27 + 20i along c. Its upper end is set by the positive ε₁, and just beyond it ε is 26 + 27i along c."]}, "run_times": {"this_property": ["r²SCAN+rVV10 single point with independent-particle optics (8 atoms, 288 k-points, 123 bands, k·p interpolation between the k-points): 84 s on 4 vCPUs (Intel Xeon)."]}}